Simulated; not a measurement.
{"formula": "TaNb4Mo5", "space_group": "P4/mmm", "property": "plasma frequency and Fermi velocity", "method": {"name": "r²SCAN", "program": "The DFT code and BoltzTraP2 26.3.1", "known_error": "In our tests on 28 metals, its plasma frequencies missed the measured ones by 13% in the median and were mostly too high, most of all in the magnets Fe and FeSn, at 1.7 and 2.6 times the measured."}, "notes": ["BoltzTraP2 interpolated the bands from 1965 irreducible k-points. The sums over the Fermi surface are at 300 K, without spin–orbit coupling. The plasma frequency is Drude's, unscreened. All electrons are taken to have one mean free path λ, which isn't calculated. Correlations that make electrons heavier are left out."], "structure": {"cell": {"a": 3.217, "c": 16.087}, "sites": [["Ta", "1a", 0, 0, 0], ["Nb", "2g", 0, 0, 0.1998], ["Nb", "2g", 0, 0, 0.4], ["Mo", "1d", 0.5, 0.5, 0.5], ["Mo", "2h", 0.5, 0.5, 0.1001], ["Mo", "2h", 0.5, 0.5, 0.3]], "relaxed_in": "r²SCAN", "starting_structure": "a calculated one from the Alexandria database"}, "values": {"plasma_frequency_eV": 7.79, "rms_fermi_velocity_1e5_m_per_s": 8.3, "resistivity_times_mean_free_path_1e-16_ohm_m2": 7.14, "lowest_plasma_frequency_eV": 7.31, "highest_plasma_frequency_eV": 8.01, "resistivity_times_mean_free_path_along_best_axis_1e-16_ohm_m2": 6.73, "resistivity_times_mean_free_path_along_worst_axis_1e-16_ohm_m2": 8.12}, "ground_state": {"method": "r²SCAN", "program": "dft", "energy_above_hull_meV_per_atom": 2, "magnetic_order": "none"}, "notes_on_the_results": {"notes": ["The plasma frequency is 8.01 eV in the ab plane and 7.31 along c, with a root mean square of 7.79. On their own k-mesh, these sums have 0.56 states per eV and atom at the Fermi level.", "The resistivity times λ is 6.73 × 10⁻¹⁶ Ω m² in the ab plane and 8.12 along c, with a harmonic mean of 7.14."]}, "run_times": {"this_property": ["r²SCAN single point with band energies (10 atoms, 288 k-points, bands at 56 k-points): 15 s on 4 vCPUs (AMD EPYC).", "r²SCAN single point with band energies, 9 runs (10 atoms, 288 k-points): from 9 s (bands at 132 k-points) to 26 s (bands at 982 k-points) on 16 vCPUs (AMD EPYC), summing to 2.7 min.", "BoltzTraP2, band interpolation and Boltzmann transport, 5 runs (10 atoms, 15 bands): from 9 s (56 irreducible k-points) to 43 s (1,965 irreducible k-points) on 4 vCPUs (AMD EPYC), summing to 95 s.", "Together these used 51 vCPU-minutes."]}}